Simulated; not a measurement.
{"formula": "LiGd4CuO8", "space_group": "Cmmm", "property": "refractive index and optical absorption", "method": {"name": "r²SCAN by independent particles, moved to HSE06's gap, without excitons, local fields, phonons or spin–orbit coupling", "program": "dft", "known_error": "In our test on pyrite, in which so large a shift was set by d levels, this method put the edge of absorption over 1 eV too high."}, "notes": ["The onsets share the error of HSE06's gap. In our one test on a compound with trivalent Cu, Ag or Au, the mixed-valent AgO, HSE06's gap was a few tenths of an eV narrower than the measured one, though it often overstates other metals' gaps between d levels.", "Coordinates of k are in the reciprocal axes of the conventional cell.", "The remaining notes are on the crystal's structure and ground state.", "r²SCAN can choose the wrong magnetic order, or give one to a crystal that really has none."], "caution": "Some of these results are doubtful; see the notes after them.", "structure": {"cell": {"a": 5.479, "b": 11.816, "c": 5.479}, "sites": [["Li", "2a", 0, 0, 0], ["Gd", "4i", 0, 0.3511, 0], ["Gd", "4j", 0, 0.1494, 0.5], ["Cu", "2c", 0.5, 0, 0.5], ["O", "8m", 0.25, 0.25, 0.2491], ["O", "8o", 0.2617, 0, 0.262]], "relaxed_in": "r²SCAN", "starting_structure": "a calculated one, made by putting other elements into a structure from the Materials Project or the Crystallography Open Database and relaxing it with the learned potential PET-OMat"}, "values": {"refractive_index_at_long_wavelengths": 2.14, "electronic_permittivity": 4.56, "refractive_index_at_589_nm": 2.24, "refractive_index_at_589_nm_by_polarisation": {"along a": 2.35, "along b": 2.02, "along c": 2.35}, "birefringence_at_long_wavelengths": 0.239, "birefringence_at_589_nm": 0.33, "abbe_number": null, "onset_of_direct_absorption_at_1_per_μm_eV": 2.71, "onset_above_band_gap_eV": 0.77, "onset_of_direct_absorption_at_10_per_μm_eV": 3.0, "direct_absorption_at_589_nm_per_μm": 0, "efficiency_of_an_ideal_solar_cell_0.5_μm_thick_by_direct_absorption_percent": 7.7}, "ground_state": {"method": "r²SCAN", "program": "dft", "energy_above_hull_meV_per_atom": 11, "magnetic_order": "antiferromagnetic"}, "notes_on_the_results": {"notes": ["The shift to HSE06's gap, of 1.30 eV, is probably set by d or f levels. It would then be false for the other transitions, and this spectrum far from the real one.", "Every transition is moved up by 1.30 eV, which makes the least direct gap 2.33 eV, as in HSE06. The band gap in HSE06 is 1.94 eV, and without phonons nothing is absorbed between the two.", "The transition across r²SCAN's least direct gap, at a point near k = (0.53, 0, 0.47), is forbidden or nearly so: its Kane energy 2|p|²/m is under 0.01 eV. The first transition at that point whose mean Kane energy is 1 eV or more lies 2.86 eV higher.", "Direct absorption that is under 1 per μm, but can still matter in a thick piece, begins at the least direct gap of 2.33 eV.", "The polarisations' onsets lie close together: their spread, from where one reaches 1 per μm to where all do, is 0.03 eV.", "Up to 9 eV, the mean ε₂, smoothed by 0.1 eV, has peaks of 1.8 at 3.4 eV, 2.0 at 3.9 eV, 2.5 at 5.3 eV and 3.3 at 6.7 eV.", "The mean index rises by 0.1206 from 656 to 486 nm, for an Abbe number of 10.3, which doesn't count, since the crystal absorbs at or near those wavelengths.", "Sunlight (AM1.5G) offers 16.1 mA/cm² above the band gap of 1.94 eV, of which a film 500 nm thick on a mirror, with no reflection at its front, absorbs 5.2 by direct transitions. With only the radiative loss of a perfect absorber with that gap, a film's efficiency would be 7.7%. With so indirect a gap a real film also absorbs with a phonon's help, as silicon does, and could be far more efficient. That is as uncertain as the absorption near the edge.", "The shift exceeds the gap that it corrects, so the strength of the absorption near the edge is uncertain. Where that absorption is strong, the index is uncertain too, even at long wavelengths. In a magnet one shift for all transitions is crude, and those within an ion's own shell, which colour many such crystals, are missing. r²SCAN misplaces the f levels of Gd, so the transitions from or to them are unreliable.", "In hindsight, the test on AgO probably shows no error of HSE06's.", "The remaining notes are on the crystal's structure and ground state.", "At its size, the gap in r²SCAN is typically 20 to 40% too narrow, by our tests, and can be under half the real one."]}, "run_times": {"this_property": ["HSE06 single point with band energies (14 atoms, 36 k-points, bands at 7 k-points, spin-polarised): 54 s on 16 vCPUs (AMD EPYC).", "r²SCAN single point with independent-particle optics (14 atoms, 200 k-points, 100-point k-mesh for the optics, 159 bands, k·p interpolation between the k-points, spin-polarised): 7.1 min on 4 vCPUs (Intel Xeon).", "r²SCAN single point with independent-particle optics (14 atoms, 200 k-points, 1 k-point for the optics, 67 empty bands, spin-polarised): 92 s on 16 vCPUs (Intel Xeon).", "Together these used 67 vCPU-minutes."]}}